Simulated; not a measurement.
{"formula": "Cu2SiS3", "space_group": "Cmc2_1", "property": "point defect", "of": {"defect": "Cu vacancy"}, "method": {"name": "r²SCAN supercell at one k-point, searched from several starting structures in PBEsol, corrected for its size, and set against HSE06's band edges, with the energies of the states that are stable or nearly so from a larger supercell of 144 atoms", "program": "VASP 6.6.1, with our DFT code for the band edges and the permittivity, and pydefect 0.10.1 for the correction", "known_error": "This sort of defect wasn't checked systematically, but donors' levels deeper than 0.1 eV were 0.4 eV from measured ones on average, and anion vacancies' 0.6 eV; formation energies were 0.5 eV off for Schottky and Frenkel pairs, nearly all in halides, and a like calculation of neutral oxygen vacancies was 0.8 eV off; those tests had no larger supercell."}, "notes": ["Charges from +1 to −1 were calculated, in a supercell of 72 atoms whose images lie 10.9 Å apart. There, at one mean-value k-point, away from Γ, VASP relaxed six defect structures with PBEsol, and then, with r²SCAN, the best at each charge that the defect held. A relaxation stops, often at its first step in the second functional, once it is predicted to gain under 4 meV more in the first or 8 meV in the second, and that gain is counted. One that runs out of steps may have up to 50 meV left. The size correction (after Kumagai and Oba) uses a static permittivity of 9.0 to 10.6 by axis.", "The remaining notes are on the crystal's structure and ground state.", "r²SCAN puts Cu's and Ag's filled d levels too high, so such a compound's gap is typically 0.6 to 1.1 eV too narrow, and can close."], "caution": "Some of these results are doubtful; see the notes after them.", "structure": {"cell": {"a": 10.912, "b": 6.351, "c": 6.043}, "sites": [["Cu", "8b", 0.1614, 0.1638, 0], ["Si", "4a", 0, 0.3309, 0.471], ["S", "4a", 0, 0.3448, 0.8429], ["S", "8b", 0.1616, 0.177, 0.375]], "relaxed_in": "r²SCAN", "starting_structure": "a calculated one from the Materials Project"}, "values": {"host_band_gap_eV": 2.39, "stable_charges": [0, -1], "transition_levels": [{"charges": "0/-1", "above_valence_band_eV": 0.12, "below_conduction_band_eV": 2.27, "kind": "shallow acceptor"}], "formation_energy_with_fermi_level_at_valence_band_top_eV": {"0": 1.12, "-1": 1.25}, "formation_energy_with_fermi_level_in_mid_gap_eV": 0.05, "growth_for_these_energies": {"favours_the_defect": "most", "chemical_potentials_from_elements_at_0_K_eV": {"Cu": -0.03}, "in_equilibrium_with": ["the phases into which the crystal would decompose, in its place", "solid SiS₂ from the Materials Project", "solid Cu₅Si₂S₇ (structure by analogy)"]}}, "ground_state": {"method": "r²SCAN", "program": "our DFT code", "energy_above_hull_meV_per_atom": 8, "magnetic_order": "none"}, "notes_on_the_results": {"notes": ["Aligned by the mean electrostatic potential, HSE06's valence-band top lies 0.74 eV below r²SCAN's, and its conduction-band bottom 0.09 eV above r²SCAN's, whose gap is 1.55 eV with the supercell's settings. Unless it is said below, a deep level stays put while those edges move, so its depth changes by that edge's shift.", "With r²SCAN, VASP also relaxed the states that are stable or nearly so in a larger supercell, of 144 atoms whose images lie 14.0 Å apart, and corrected them likewise. That changed their energies by +0.03 eV at −1. The results include those changes, while the structures and any other state's energy are the first cell's. Counting from the valence-band top, the first cell alone gave (0/−1) shallow, about 0.12 eV from the valence-band top by a hydrogen-like model.", "The level (0/−1) is shallow: no deeper state of its hole was found by a search that began in PBEsol, and a hydrogen-like model with a calculated band mass of 0.79 free-electron masses binds it by roughly 0.12 eV.", "At a charge of −1, its 4 nearest S (at first 2.27 to 2.31 Å away) move about 0.05 Å inwards.", "These energies put the crystal 8 meV per atom above its competing phases of other formulas, which is within the functional's error, so it is taken as level with them, which narrows the chemical potentials' range or fixes them.", "With the Fermi level less than 1.15 eV below the conduction-band bottom its energy is below zero, so it would form until it had pushed the Fermi level back.", "Another form of this crystal is 2 meV per atom lower, so this one may be unstable to a distortion that this supercell can't hold."]}, "run_times": {"this_property": ["Our DFT code, r²SCAN single point (12 atoms, 48 k-points): 7 s on 4 vCPUs (AMD EPYC).", "Our DFT code, HSE06 single point with band energies (12 atoms, 60 k-points, bands at 7 k-points): 1.8 min on 16 vCPUs (AMD EPYC).", "Our DFT code, r²SCAN single point with band energies (12 atoms, 90 k-points, bands at 4 k-points): 15 s on 4 vCPUs (AMD EPYC).", "Our DFT code, r²SCAN DFPT Γ-point phonons, permittivity and Born charges with their ground state (12 atoms, 72 k-points, further k-points of its own for the field's response): 42 s on 16 vCPUs (AMD EPYC).", "pydefect, finite-size charge corrections, 6 runs: 2 to 3 s each on 4 vCPUs (AMD EPYC), summing to 15 s.", "Its runs, timed or not, include those on the perfect crystal, and any on an element, but not those behind its hull of competing phases."]}}